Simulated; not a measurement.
{"formula": "La2Pt3Au4", "space_group": "Fmmm", "property": "optical response and colour of a metal", "method": {"name": "r²SCAN", "program": "dft", "known_error": "In our tests on 21 metals, its reflectance near 633 nm missed the measured one by 4 percentage points in the median, but by 19 to 28 in copper, TiN and AuAl₂, and in an earlier test by 38 in VN."}, "notes": ["The spectrum is that of independent particles, without local fields or spin–orbit coupling. The free electrons' damping isn't calculated, but taken as 0.1 eV. The transitions between bands are smeared by 0.1 eV, and their lifetimes, which would smooth peaks and dips, are left out.", "A reflectance is a flat surface's at normal incidence, and the colour is that of its mirror reflection in daylight. They and ε are means over polarisations. The film is free-standing and has that mean ε, and the sunlight is AM1.5G. The sphere is far smaller than the wavelength, and a value for a range is a mean over photon energy.", "r²SCAN puts the filled d bands of Au too high, so any transitions from them begin too low, in a true metal by some tenths of an eV. r²SCAN misplaces the f levels of La, so the transitions from or to them are unreliable.", "The lowest plasmon is taken as the first energy at which ε₁ rises through zero with an ε₂ under 2, or under 5 if that zero is sharp. The strongest peak of energy loss can lie far higher. Over 8 eV ε₁ often grazes zero, so the plasmon can be many eV wide, and another zero could have counted. Its energy hasn't been tested against measurement."], "structure": {"cell": {"a": 5.493, "b": 9.349, "c": 14.06}, "sites": [["La", "8i", 0, 0, 0.3722], ["Pt", "4a", 0, 0, 0], ["Pt", "8e", 0.25, 0.25, 0], ["Au", "16m", 0, 0.1589, 0.1733]], "relaxed_in": "r²SCAN", "starting_structure": "a guess, made by putting other elements into another crystal's structure, and relaxing or resizing it with learned potentials"}, "values": {"unscreened_plasma_energy_of_free_electrons_eV": 3.06, "least_unscreened_plasma_energy_over_polarisations_eV": 2.99, "polarisation_of_plasmon_and_onset": "none, as they are those of the mean ε", "lowest_plasmon_eV": 11.06, "interband_onset_eV": null, "reflectance_percent": {"450 nm": 51, "550 nm": 56, "633 nm": 60, "650 nm": 60}, "permittivity_at_633_nm": {"ε1": -4.0, "ε2": 26}, "interband_ε2": {"0.5 eV": 54, "0.75 eV": 45, "1 eV": 34, "1.25 eV": 32, "1.5 eV": 30, "2 eV": 25, "3 eV": 12, "5 eV": 8.5}, "plasmonic_quality_−ε1/ε2_at_633_nm": 0.15, "colour_CIELAB": {"L*": 80, "a*": 1, "b*": 5, "C*": 5}, "sunlight_absorbed_by_an_opaque_piece_percent": 42, "daylight_through_a_10_nm_film_percent": 22, "width_of_hyperbolic_range_eV": 0.0, "absorption_of_a_small_sphere_in_water_um2_per_um3": {"400 to 700 nm": 16, "700 to 1350 nm": 4.2}, "mean_interband_ε2_from_800_to_2500_nm": 38}, "ground_state": {"method": "r²SCAN", "program": "dft", "energy_above_hull_meV_per_atom": 3, "magnetic_order": "none"}, "notes_on_the_results": {"notes": ["The free electrons' plasma energy is 3.06 eV (3.1 along a, 3.0 along b and 3.1 along c). The mean ε₁ first rises through zero at 0.41 eV, but with an ε₂ of 63 that is too damped to count as a plasmon. The lowest zero that is sharp, or has little loss, is the plasmon at 11.06 eV.", "The mean ε₂ of the transitions between bands is already over 1 at 0.3 eV, the lowest energy that is looked at, so no onset is given. A clear window, in which it stays under 1 just above the plasmon, is looked for only where the plasmon lies under 5 eV.", "At 633 nm, by axis, ε is −1.8 + 22i along a, 0.08 + 25i along b and −10 + 32i along c. Depending on the polarisation, it reflects 57% along a, 57% along b and 67% along c, a contrast of 10 points.", "The absorption of a small sphere of it in water has no strong, clear peak between 0.5 and 5 eV, but rises to 56 μm² per μm³ by 5 eV. The sphere's plasmon needs ε₁ near −3.5 and a small ε₂.", "From 2.79 eV to 4.47 eV, ε₁ is negative for one polarisation and positive for another, and that is the widest of several such stretches. But to count as hyperbolic it has to be larger in size than ε₂ in both, and no such range is 0.05 eV wide. Within that stretch it comes nearest at 3.20 eV, where ε is 1.9 + 11i along a, 1.2 + 12i along b and −4.4 + 11i along c."]}, "run_times": {"this_property": ["r²SCAN single point with independent-particle optics (9 atoms, 375 k-points, 169 bands, k·p interpolation between the k-points): 2.3 min on 4 vCPUs (AMD EPYC)."]}}